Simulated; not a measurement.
{"series": "The ions of Rh(CO)X, in the gas", "what_changes": "the ligand X", "about": "These values are gathered from the members' own records, and the series may have further members that aren't given here. A pair of members is compared in the methods that have both. The methods disagree on it if two put it in opposite orders, each by more than any stated margin, and it's otherwise too close to tell if one is within that margin. Signs are counted likewise. A percentage is null where the mean size is within the margin. Agreement between methods doesn't show that they're right.", "quantities": [{"quantity": "the vertical ionisation energy, in eV", "methods_and_checks": ["Single points in PySCF, in a triple-zeta basis with diffuse functions (quadruple zeta for CCSD(T)), on ωB97X-D3(BJ) structures, with a shared spin–orbit shift and, unless the value is vertical, zero-point energy. A member may never have been made. The check that follows covers only the members that are marked as within it. On 24 measured vertical ionisation energies of transition metals' compounds (d⁰ and d¹⁰ halides and oxides, metallocenes and two carbonyls), ωB97M-V is off by a mean of 0.22 eV (2.3%), which passes the limit of 5% that was set beforehand, as do its trends."], "members": [{"member": "RhCp(CO) (X = Cp)", "note": "The methods disagree on the spin of RhCp(CO): the triplet is lower in r²SCAN-D4, by up to 0.03 eV. The relaxed RhCp(CO) is taken as the singlet in every method.", "ωB97M-V": 6.98, "PBE0-D3(BJ)": 6.93, "r²SCAN-D4": 6.89, "B2GP-PLYP-D3(BJ)": 7.02, "CCSD(T)": 7.03}, {"member": "Rh(MeCp)(CO) (X = MeCp, methylcyclopentadienyl)", "note": "The triplet of Rh(MeCp)(CO) lies too close to its singlet to be sure of its spin.", "ωB97M-V": 6.83, "PBE0-D3(BJ)": 6.76, "r²SCAN-D4": 6.73, "B2GP-PLYP-D3(BJ)": 6.89}, {"member": "Rh(EtCp)(CO) (X = EtCp, ethylcyclopentadienyl)", "note": "The triplet of Rh(EtCp)(CO) lies too close to its singlet to be sure of its spin.", "ωB97M-V": 6.78, "PBE0-D3(BJ)": 6.71, "r²SCAN-D4": 6.68, "B2GP-PLYP-D3(BJ)": 6.85}, {"member": "Rh(C5Me5)(CO) (X = C5Me5, pentamethylcyclopentadienyl)", "note": "The methods disagree on the spin of Rh(C5Me5)(CO): the triplet is lower in r²SCAN-D4, by up to 0.02 eV. The relaxed Rh(C5Me5)(CO) is taken as the singlet in every method.", "ωB97M-V": 6.21, "PBE0-D3(BJ)": 6.11, "r²SCAN-D4": 6.04, "B2GP-PLYP-D3(BJ)": 6.21}, {"member": "Rh(allyl)(CO) (X = allyl, allyl)", "ωB97M-V": 7.5, "PBE0-D3(BJ)": 7.55, "r²SCAN-D4": 7.64, "B2GP-PLYP-D3(BJ)": 7.8, "CCSD(T)": 7.69}, {"member": "RhH(CO) (X = H)", "ωB97M-V": 8.14, "PBE0-D3(BJ)": 8.2, "r²SCAN-D4": 8.27, "B2GP-PLYP-D3(BJ)": 8.39, "CCSD(T)": 8.31}, {"member": "RhMe(CO) (X = Me)", "ωB97M-V": 7.81, "PBE0-D3(BJ)": 7.84, "r²SCAN-D4": 7.91, "B2GP-PLYP-D3(BJ)": 8.07, "CCSD(T)": 7.99}, {"member": "Rh(SiH3)(CO) (X = SiH3, silyl)", "ωB97M-V": 8.06, "PBE0-D3(BJ)": 8.12, "r²SCAN-D4": 8.2, "B2GP-PLYP-D3(BJ)": 8.38, "CCSD(T)": 8.31}, {"member": "RhCl(CO) (X = Cl)", "note": "The singlet of RhCl(CO) lies too close to its triplet to be sure of its spin.", "ωB97M-V": 9.68, "PBE0-D3(BJ)": 9.62, "r²SCAN-D4": 9.61, "B2GP-PLYP-D3(BJ)": 9.72, "CCSD(T)": 9.72}, {"member": "RhBr(CO) (X = Br)", "ωB97M-V": 9.16, "PBE0-D3(BJ)": 9.18, "r²SCAN-D4": 9.2, "B2GP-PLYP-D3(BJ)": 9.23, "CCSD(T)": 9.24}, {"member": "Rh(acac)(CO) (X = acac, acetylacetonato)", "ωB97M-V": 7.68, "PBE0-D3(BJ)": 7.58, "r²SCAN-D4": 7.53, "B2GP-PLYP-D3(BJ)": 7.82}, {"member": "Rh(hfac)(CO) (X = hfac, hexafluoroacetylacetonato)", "ωB97M-V": 8.61, "PBE0-D3(BJ)": 8.53, "r²SCAN-D4": 8.46, "B2GP-PLYP-D3(BJ)": 8.77}, {"member": "Rh(thd)(CO) (X = thd, 2,2,6,6-tetramethyl-3,5-heptanedionato)", "ωB97M-V": 7.54, "PBE0-D3(BJ)": 7.4, "r²SCAN-D4": 7.33, "B2GP-PLYP-D3(BJ)": 7.66}, {"member": "Rh(Me-amd)(CO) (X = Me-amd, N,N'-dimethylacetamidinato)", "note": "In B2GP-PLYP-D3(BJ), Rh(Me-amd)(CO)⁺ at the neutral's structure slid away from the electronic state that it started in.", "ωB97M-V": 7.17, "PBE0-D3(BJ)": 7.08, "r²SCAN-D4": 7.0, "B2GP-PLYP-D3(BJ)": 7.39}, {"member": "Rh(iPr-amd)(CO) (X = iPr-amd, N,N'-diisopropylacetamidinato)", "note": "In the reference determinant of B2GP-PLYP-D3(BJ), Rh(iPr-amd)(CO)⁺ at the neutral's structure is a mixture of spins (⟨S²⟩ is 1.05, against 0.75 for a pure doublet), which makes B2GP-PLYP-D3(BJ) less sure.", "ωB97M-V": 7.01, "PBE0-D3(BJ)": 6.9, "r²SCAN-D4": 6.8, "B2GP-PLYP-D3(BJ)": 7.36}], "agreement": {"margin": 0.05, "all methods": {"on_each_member's_sign": {"agree": 15, "disagree": 0}, "on_each_pair's_order": {"agree": 99, "disagree": 2, "too_close_to_tell": 4}}, "PBE0-D3(BJ) against ωB97M-V": {"on_each_member's_sign": {"agree": 15, "disagree": 0}, "on_each_pair's_order": {"agree": 101, "disagree": 0, "too_close_to_tell": 4}, "mean_difference": -0.0433, "mean_absolute_difference_as_percent_of_the_mean_size": 0.9, "mean_absolute_difference_in_changes_between_members_as_percent_of_their_mean_size": 7.2}, "r²SCAN-D4 against ωB97M-V": {"on_each_member's_sign": {"agree": 15, "disagree": 0}, "on_each_pair's_order": {"agree": 101, "disagree": 1, "too_close_to_tell": 3}, "mean_difference": -0.058, "mean_absolute_difference_as_percent_of_the_mean_size": 1.7, "mean_absolute_difference_in_changes_between_members_as_percent_of_their_mean_size": 13.9}, "B2GP-PLYP-D3(BJ) against ωB97M-V": {"on_each_member's_sign": {"agree": 15, "disagree": 0}, "on_each_pair's_order": {"agree": 99, "disagree": 0, "too_close_to_tell": 6}, "mean_difference": 0.16, "mean_absolute_difference_as_percent_of_the_mean_size": 2.1, "mean_absolute_difference_in_changes_between_members_as_percent_of_their_mean_size": 12.5}, "CCSD(T) against ωB97M-V": {"on_each_member's_sign": {"agree": 7, "disagree": 0}, "on_each_pair's_order": {"agree": 20, "disagree": 0, "too_close_to_tell": 1}, "mean_difference": 0.137, "mean_absolute_difference_as_percent_of_the_mean_size": 1.7, "mean_absolute_difference_in_changes_between_members_as_percent_of_their_mean_size": 8.6}}}, {"quantity": "the adiabatic ionisation energy, in eV", "methods_and_checks": ["Single points in PySCF, in a triple-zeta basis with diffuse functions (quadruple zeta for CCSD(T)), on ωB97X-D3(BJ) structures, with a shared spin–orbit shift and, unless the value is vertical, zero-point energy. A member may never have been made. Each ion has the lowest form that any start reached. Other isomers weren't searched for, and may lie lower. The check that follows covers only the members that are marked as within it. On 23 measured adiabatic ionisation energies of transition metals' compounds (small oxides, carbonyls, Cp compounds and three monofluorides), ωB97M-V is off by a mean of 0.22 eV (2.9%), which passes the limit of 5% that was set beforehand, as do its trends."], "members": [{"member": "RhCp(CO) (X = Cp)", "note": "The methods disagree on the spin of RhCp(CO): the triplet is lower in r²SCAN-D4, by up to 0.03 eV. The relaxed RhCp(CO) is taken as the singlet in every method.", "ωB97M-V": 6.74, "PBE0-D3(BJ)": 6.76, "r²SCAN-D4": 6.81, "B2GP-PLYP-D3(BJ)": 6.89, "CCSD(T)": 6.84}, {"member": "Rh(MeCp)(CO) (X = MeCp, methylcyclopentadienyl)", "note": "The triplet of Rh(MeCp)(CO) lies too close to its singlet to be sure of its spin.", "ωB97M-V": 6.59, "PBE0-D3(BJ)": 6.6, "r²SCAN-D4": 6.64, "B2GP-PLYP-D3(BJ)": 6.75}, {"member": "Rh(EtCp)(CO) (X = EtCp, ethylcyclopentadienyl)", "note": "The triplet of Rh(EtCp)(CO) lies too close to its singlet to be sure of its spin.", "ωB97M-V": 6.54, "PBE0-D3(BJ)": 6.55, "r²SCAN-D4": 6.59, "B2GP-PLYP-D3(BJ)": 6.71}, {"member": "Rh(C5Me5)(CO) (X = C5Me5, pentamethylcyclopentadienyl)", "note": "The methods disagree on the spin of Rh(C5Me5)(CO): the triplet is lower in r²SCAN-D4, by up to 0.02 eV. The relaxed Rh(C5Me5)(CO) is taken as the singlet in every method.", "ωB97M-V": 5.94, "PBE0-D3(BJ)": 5.9, "r²SCAN-D4": 5.91, "B2GP-PLYP-D3(BJ)": 6.06}, {"member": "Rh(allyl)(CO) (X = allyl, allyl)", "ωB97M-V": 7.26, "PBE0-D3(BJ)": 7.38, "r²SCAN-D4": 7.53, "B2GP-PLYP-D3(BJ)": 7.65, "CCSD(T)": 7.5}, {"member": "RhH(CO) (X = H)", "ωB97M-V": 7.98, "PBE0-D3(BJ)": 8.13, "r²SCAN-D4": 8.27, "B2GP-PLYP-D3(BJ)": 8.34, "CCSD(T)": 8.24}, {"member": "RhMe(CO) (X = Me)", "ωB97M-V": 7.66, "PBE0-D3(BJ)": 7.77, "r²SCAN-D4": 7.89, "B2GP-PLYP-D3(BJ)": 8.03, "CCSD(T)": 7.91}, {"member": "Rh(SiH3)(CO) (X = SiH3, silyl)", "ωB97M-V": 7.61, "PBE0-D3(BJ)": 7.78, "r²SCAN-D4": 7.91, "B2GP-PLYP-D3(BJ)": 8.02, "CCSD(T)": 7.89}, {"member": "RhCl(CO) (X = Cl)", "note": "The singlet of RhCl(CO) lies too close to its triplet to be sure of its spin. In r²SCAN-D4, RhCl(CO)⁺ slid away from the electronic state that it started in.", "ωB97M-V": 9.11, "PBE0-D3(BJ)": 9.19, "r²SCAN-D4": 9.09, "B2GP-PLYP-D3(BJ)": 9.22, "CCSD(T)": 9.16}, {"member": "RhBr(CO) (X = Br)", "note": "In r²SCAN-D4, RhBr(CO)⁺ slid away from the electronic state that it started in.", "ωB97M-V": 8.93, "PBE0-D3(BJ)": 8.98, "r²SCAN-D4": 8.82, "B2GP-PLYP-D3(BJ)": 9.0, "CCSD(T)": 8.94}, {"member": "Rh(acac)(CO) (X = acac, acetylacetonato)", "ωB97M-V": 7.45, "PBE0-D3(BJ)": 7.45, "r²SCAN-D4": 7.48, "B2GP-PLYP-D3(BJ)": 7.68}, {"member": "Rh(hfac)(CO) (X = hfac, hexafluoroacetylacetonato)", "ωB97M-V": 8.37, "PBE0-D3(BJ)": 8.36, "r²SCAN-D4": 8.39, "B2GP-PLYP-D3(BJ)": 8.6}, {"member": "Rh(thd)(CO) (X = thd, 2,2,6,6-tetramethyl-3,5-heptanedionato)", "ωB97M-V": 7.32, "PBE0-D3(BJ)": 7.28, "r²SCAN-D4": 7.3, "B2GP-PLYP-D3(BJ)": 7.52}, {"member": "Rh(Me-amd)(CO) (X = Me-amd, N,N'-dimethylacetamidinato)", "ωB97M-V": 6.83, "PBE0-D3(BJ)": 6.78, "r²SCAN-D4": 6.76, "B2GP-PLYP-D3(BJ)": 6.96}, {"member": "Rh(iPr-amd)(CO) (X = iPr-amd, N,N'-diisopropylacetamidinato)", "ωB97M-V": 6.69, "PBE0-D3(BJ)": 6.61, "r²SCAN-D4": 6.57, "B2GP-PLYP-D3(BJ)": 6.86}], "agreement": {"margin": 0.05, "all methods": {"on_each_member's_sign": {"agree": 15, "disagree": 0}, "on_each_pair's_order": {"agree": 97, "disagree": 2, "too_close_to_tell": 6}}, "PBE0-D3(BJ) against ωB97M-V": {"on_each_member's_sign": {"agree": 15, "disagree": 0}, "on_each_pair's_order": {"agree": 99, "disagree": 1, "too_close_to_tell": 5}, "mean_difference": 0.0333, "mean_absolute_difference_as_percent_of_the_mean_size": 0.8, "mean_absolute_difference_in_changes_between_members_as_percent_of_their_mean_size": 8.6}, "r²SCAN-D4 against ωB97M-V": {"on_each_member's_sign": {"agree": 15, "disagree": 0}, "on_each_pair's_order": {"agree": 97, "disagree": 2, "too_close_to_tell": 6}, "mean_difference": 0.0627, "mean_absolute_difference_as_percent_of_the_mean_size": 1.5, "mean_absolute_difference_in_changes_between_members_as_percent_of_their_mean_size": 15.5}, "B2GP-PLYP-D3(BJ) against ωB97M-V": {"on_each_member's_sign": {"agree": 15, "disagree": 0}, "on_each_pair's_order": {"agree": 100, "disagree": 1, "too_close_to_tell": 4}, "mean_difference": 0.218, "mean_absolute_difference_as_percent_of_the_mean_size": 2.9, "mean_absolute_difference_in_changes_between_members_as_percent_of_their_mean_size": 12.1}, "CCSD(T) against ωB97M-V": {"on_each_member's_sign": {"agree": 7, "disagree": 0}, "on_each_pair's_order": {"agree": 20, "disagree": 0, "too_close_to_tell": 1}, "mean_difference": 0.17, "mean_absolute_difference_as_percent_of_the_mean_size": 2.2, "mean_absolute_difference_in_changes_between_members_as_percent_of_their_mean_size": 12.8}}}, {"quantity": "the adiabatic electron affinity, in eV", "methods_and_checks": ["Single points in PySCF, in a triple-zeta basis with diffuse functions (quadruple zeta for CCSD(T)), on ωB97X-D3(BJ) structures, with a shared spin–orbit shift and, unless the value is vertical, zero-point energy. A member may never have been made. Each ion has the lowest form that any start reached. Other isomers weren't searched for, and may lie lower. The check that follows covers only the members that are marked as within it. On 36 measured adiabatic electron affinities of transition metals' compounds (mostly oxides and carbonyls, with only two halides), ωB97M-V is off by a mean of 0.20 eV (9.8%), which passes the limit of 12% that was set beforehand, as do its trends."], "members": [{"member": "RhCp(CO) (X = Cp)", "note": "The methods disagree on the spin of RhCp(CO): the triplet is lower in r²SCAN-D4, by up to 0.03 eV. The relaxed RhCp(CO) is taken as the singlet in every method.", "ωB97M-V": 1.44, "PBE0-D3(BJ)": 1.51, "r²SCAN-D4": 1.65, "B2GP-PLYP-D3(BJ)": 1.64, "CCSD(T)": 1.56}, {"member": "Rh(MeCp)(CO) (X = MeCp, methylcyclopentadienyl)", "note": "The triplet of Rh(MeCp)(CO) lies too close to its singlet to be sure of its spin.", "ωB97M-V": 1.36, "PBE0-D3(BJ)": 1.42, "r²SCAN-D4": 1.55, "B2GP-PLYP-D3(BJ)": 1.53}, {"member": "Rh(EtCp)(CO) (X = EtCp, ethylcyclopentadienyl)", "note": "The triplet of Rh(EtCp)(CO) lies too close to its singlet to be sure of its spin.", "ωB97M-V": 1.39, "PBE0-D3(BJ)": 1.45, "r²SCAN-D4": 1.58, "B2GP-PLYP-D3(BJ)": 1.55}, {"member": "Rh(C5Me5)(CO) (X = C5Me5, pentamethylcyclopentadienyl)", "note": "The methods disagree on the spin of Rh(C5Me5)(CO): the triplet is lower in r²SCAN-D4, by up to 0.02 eV. The relaxed Rh(C5Me5)(CO) is taken as the singlet in every method.", "ωB97M-V": 1.2, "PBE0-D3(BJ)": 1.24, "r²SCAN-D4": 1.37, "B2GP-PLYP-D3(BJ)": 1.32}, {"member": "Rh(allyl)(CO) (X = allyl, allyl)", "ωB97M-V": 0.78, "PBE0-D3(BJ)": 0.89, "r²SCAN-D4": 1.03, "B2GP-PLYP-D3(BJ)": 0.96, "CCSD(T)": 0.94}, {"member": "RhH(CO) (X = H)", "ωB97M-V": 1.27, "PBE0-D3(BJ)": 1.23, "r²SCAN-D4": 1.25, "B2GP-PLYP-D3(BJ)": 1.34, "CCSD(T)": 1.29}, {"member": "RhMe(CO) (X = Me)", "ωB97M-V": 1.4, "PBE0-D3(BJ)": 1.32, "r²SCAN-D4": 1.29, "B2GP-PLYP-D3(BJ)": 1.44, "CCSD(T)": 1.44}, {"member": "Rh(SiH3)(CO) (X = SiH3, silyl)", "ωB97M-V": 1.46, "PBE0-D3(BJ)": 1.37, "r²SCAN-D4": 1.28, "B2GP-PLYP-D3(BJ)": 1.26, "CCSD(T)": 1.38}, {"member": "RhCl(CO) (X = Cl)", "note": "The singlet of RhCl(CO) lies too close to its triplet to be sure of its spin.", "ωB97M-V": 2.71, "PBE0-D3(BJ)": 2.68, "r²SCAN-D4": 2.78, "B2GP-PLYP-D3(BJ)": 3.07, "CCSD(T)": 2.93}, {"member": "RhBr(CO) (X = Br)", "ωB97M-V": 2.79, "PBE0-D3(BJ)": 2.75, "r²SCAN-D4": 2.85, "B2GP-PLYP-D3(BJ)": 3.14, "CCSD(T)": 3.01}, {"member": "Rh(acac)(CO) (X = acac, acetylacetonato)", "ωB97M-V": 1.44, "PBE0-D3(BJ)": 1.5, "r²SCAN-D4": 1.6, "B2GP-PLYP-D3(BJ)": 1.78}, {"member": "Rh(hfac)(CO) (X = hfac, hexafluoroacetylacetonato)", "ωB97M-V": 2.26, "PBE0-D3(BJ)": 2.35, "r²SCAN-D4": 2.46, "B2GP-PLYP-D3(BJ)": 2.62}, {"member": "Rh(thd)(CO) (X = thd, 2,2,6,6-tetramethyl-3,5-heptanedionato)", "ωB97M-V": 1.52, "PBE0-D3(BJ)": 1.57, "r²SCAN-D4": 1.68, "B2GP-PLYP-D3(BJ)": 1.83}, {"member": "Rh(Me-amd)(CO) (X = Me-amd, N,N'-dimethylacetamidinato)", "ωB97M-V": 1.04, "PBE0-D3(BJ)": 1.11, "r²SCAN-D4": 1.23, "B2GP-PLYP-D3(BJ)": 1.28}, {"member": "Rh(iPr-amd)(CO) (X = iPr-amd, N,N'-diisopropylacetamidinato)", "ωB97M-V": 1.14, "PBE0-D3(BJ)": 1.2, "r²SCAN-D4": 1.33, "B2GP-PLYP-D3(BJ)": 1.38}], "agreement": {"margin": 0.05, "all methods": {"on_each_member's_sign": {"agree": 15, "disagree": 0}, "on_each_pair's_order": {"agree": 77, "disagree": 10, "too_close_to_tell": 18}}, "PBE0-D3(BJ) against ωB97M-V": {"on_each_member's_sign": {"agree": 15, "disagree": 0}, "on_each_pair's_order": {"agree": 89, "disagree": 1, "too_close_to_tell": 15}, "mean_difference": 0.026, "mean_absolute_difference_as_percent_of_the_mean_size": 4.1, "mean_absolute_difference_in_changes_between_members_as_percent_of_their_mean_size": 11.7}, "r²SCAN-D4 against ωB97M-V": {"on_each_member's_sign": {"agree": 15, "disagree": 0}, "on_each_pair's_order": {"agree": 79, "disagree": 6, "too_close_to_tell": 20}, "mean_difference": 0.115, "mean_absolute_difference_as_percent_of_the_mean_size": 10.1, "mean_absolute_difference_in_changes_between_members_as_percent_of_their_mean_size": 22.0}, "B2GP-PLYP-D3(BJ) against ωB97M-V": {"on_each_member's_sign": {"agree": 15, "disagree": 0}, "on_each_pair's_order": {"agree": 83, "disagree": 7, "too_close_to_tell": 15}, "mean_difference": 0.196, "mean_absolute_difference_as_percent_of_the_mean_size": 14.4, "mean_absolute_difference_in_changes_between_members_as_percent_of_their_mean_size": 27.6}, "CCSD(T) against ωB97M-V": {"on_each_member's_sign": {"agree": 7, "disagree": 0}, "on_each_pair's_order": {"agree": 18, "disagree": 1, "too_close_to_tell": 2}, "mean_difference": 0.1, "mean_absolute_difference_as_percent_of_the_mean_size": 7.3, "mean_absolute_difference_in_changes_between_members_as_percent_of_their_mean_size": 15.8}}}, {"quantity": "the peak of the total cross section for ionisation by electrons, in Å²", "methods_and_checks": ["The binary-encounter-Bethe (BEB) model, on PySCF's Hartree–Fock orbitals with its threshold moved to DFT's ionisation energy, or on G₀W₀'s levels from ωB97X-D3(BJ). Both have core potentials beyond Ne. On 1 measured peak cross section of a transition metal's compound, BEB on Hartree–Fock's levels is off by 0.30 Å² (2.0%), but that is too few to judge."], "members": [{"member": "RhCp(CO) (X = Cp)", "note": "The methods disagree on the spin of RhCp(CO): the triplet is lower in r²SCAN-D4, by up to 0.03 eV. The relaxed RhCp(CO) is taken as the singlet in every method.", "BEB on Hartree–Fock's levels": 18.9, "BEB on G₀W₀'s levels": 22.5}, {"member": "Rh(MeCp)(CO) (X = MeCp, methylcyclopentadienyl)", "note": "The triplet of Rh(MeCp)(CO) lies too close to its singlet to be sure of its spin.", "BEB on Hartree–Fock's levels": 21.5, "BEB on G₀W₀'s levels": 25.5}, {"member": "Rh(EtCp)(CO) (X = EtCp, ethylcyclopentadienyl)", "note": "The triplet of Rh(EtCp)(CO) lies too close to its singlet to be sure of its spin.", "BEB on Hartree–Fock's levels": 24.0, "BEB on G₀W₀'s levels": 28.4}, {"member": "Rh(C5Me5)(CO) (X = C5Me5, pentamethylcyclopentadienyl)", "note": "The methods disagree on the spin of Rh(C5Me5)(CO): the triplet is lower in r²SCAN-D4, by up to 0.02 eV. The relaxed Rh(C5Me5)(CO) is taken as the singlet in every method.", "BEB on Hartree–Fock's levels": 32.0, "BEB on G₀W₀'s levels": 37.9}, {"member": "Rh(allyl)(CO) (X = allyl, allyl)", "BEB on Hartree–Fock's levels": 16.1, "BEB on G₀W₀'s levels": 18.9}, {"member": "RhH(CO) (X = H)", "BEB on Hartree–Fock's levels": 9.18, "BEB on G₀W₀'s levels": 10.8}, {"member": "RhMe(CO) (X = Me)", "BEB on Hartree–Fock's levels": 11.9, "BEB on G₀W₀'s levels": 14.0}, {"member": "Rh(SiH3)(CO) (X = SiH3, silyl)", "BEB on Hartree–Fock's levels": 12.9, "BEB on G₀W₀'s levels": 14.9}, {"member": "RhCl(CO) (X = Cl)", "note": "The singlet of RhCl(CO) lies too close to its triplet to be sure of its spin.", "BEB on Hartree–Fock's levels": 10.8, "BEB on G₀W₀'s levels": 12.4}, {"member": "RhBr(CO) (X = Br)", "BEB on Hartree–Fock's levels": 11.7, "BEB on G₀W₀'s levels": 13.3}, {"member": "Rh(acac)(CO) (X = acac, acetylacetonato)", "BEB on Hartree–Fock's levels": 22.0, "BEB on G₀W₀'s levels": 26.2}, {"member": "Rh(hfac)(CO) (X = hfac, hexafluoroacetylacetonato)", "BEB on Hartree–Fock's levels": 22.5, "BEB on G₀W₀'s levels": 27.4}, {"member": "Rh(thd)(CO) (X = thd, 2,2,6,6-tetramethyl-3,5-heptanedionato)", "BEB on Hartree–Fock's levels": 36.9, "BEB on G₀W₀'s levels": 43.5}, {"member": "Rh(Me-amd)(CO) (X = Me-amd, N,N'-dimethylacetamidinato)", "BEB on Hartree–Fock's levels": 22.5, "BEB on G₀W₀'s levels": 26.7}, {"member": "Rh(iPr-amd)(CO) (X = iPr-amd, N,N'-diisopropylacetamidinato)", "BEB on Hartree–Fock's levels": 32.5, "BEB on G₀W₀'s levels": 38.4}], "agreement": {"BEB on G₀W₀'s levels against BEB on Hartree–Fock's levels": {"on_each_member's_sign": {"agree": 15, "disagree": 0}, "on_each_pair's_order": {"agree": 104, "disagree": 0, "too_close_to_tell": 1}, "mean_difference": 3.69, "mean_absolute_difference_as_percent_of_the_mean_size": 18.1, "mean_absolute_difference_in_changes_between_members_as_percent_of_their_mean_size": 20.1}}}, {"quantity": "the mean static electronic polarisability, in Å³", "methods_and_checks": ["ωB97M-V without its VV10 term, in PySCF, with all electrons in x2c-TZVPPall and diffuse functions. The polarisability is the electronic part alone, from the dipole in small static fields. The check that follows covers only the members that are marked as within it. On 16 measured polarisabilities (of hydrides, halides, three metallocenes and OsO4), ωB97M-V is off by a mean of 0.31 Å³ (3.6%), which passes the limit of 6% that was set beforehand, as do its trends."], "members": [{"member": "RhCp(CO) (X = Cp)", "note": "The methods disagree on the spin of RhCp(CO): the triplet is lower in r²SCAN-D4, by up to 0.03 eV. The relaxed RhCp(CO) is taken as the singlet in every method.", "ωB97M-V": 15.4}, {"member": "Rh(MeCp)(CO) (X = MeCp, methylcyclopentadienyl)", "note": "The triplet of Rh(MeCp)(CO) lies too close to its singlet to be sure of its spin.", "ωB97M-V": 17.2}, {"member": "Rh(EtCp)(CO) (X = EtCp, ethylcyclopentadienyl)", "note": "The triplet of Rh(EtCp)(CO) lies too close to its singlet to be sure of its spin.", "ωB97M-V": 18.8}, {"member": "Rh(C5Me5)(CO) (X = C5Me5, pentamethylcyclopentadienyl)", "note": "The methods disagree on the spin of Rh(C5Me5)(CO): the triplet is lower in r²SCAN-D4, by up to 0.02 eV. The relaxed Rh(C5Me5)(CO) is taken as the singlet in every method.", "ωB97M-V": 24.8}, {"member": "Rh(allyl)(CO) (X = allyl, allyl)", "ωB97M-V": 12.8}, {"member": "RhH(CO) (X = H)", "ωB97M-V": 7.46}, {"member": "RhMe(CO) (X = Me)", "ωB97M-V": 9.73}, {"member": "Rh(SiH3)(CO) (X = SiH3, silyl)", "ωB97M-V": 11.7}, {"member": "RhCl(CO) (X = Cl)", "note": "The singlet of RhCl(CO) lies too close to its triplet to be sure of its spin.", "ωB97M-V": 9.64}, {"member": "RhBr(CO) (X = Br)", "ωB97M-V": 11.1}, {"member": "Rh(acac)(CO) (X = acac, acetylacetonato)", "ωB97M-V": 18.2}, {"member": "Rh(hfac)(CO) (X = hfac, hexafluoroacetylacetonato)", "ωB97M-V": 18.4}, {"member": "Rh(thd)(CO) (X = thd, 2,2,6,6-tetramethyl-3,5-heptanedionato)", "ωB97M-V": 29.2}, {"member": "Rh(Me-amd)(CO) (X = Me-amd, N,N'-dimethylacetamidinato)", "ωB97M-V": 17.6}, {"member": "Rh(iPr-amd)(CO) (X = iPr-amd, N,N'-diisopropylacetamidinato)", "ωB97M-V": 24.5}]}]}